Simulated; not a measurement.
{"formula": "C6H11BrO2", "space_group": "P2_1/c", "property": "electric field gradients and quadrupole couplings", "method": {"name": "r²SCAN+rVV10", "program": "dft", "known_error": "In our tests on 74 crystals, 83 quadrupole couplings of various elements lay typically 10% from the measured ones, and within 25% four times in five, though small ones can be far off."}, "notes": ["The gradients are for atoms at rest. Vzz is the tensor's principal value of largest size. A coupling is the size of eQVzz/h, for the isotope's tabulated quadrupole moment Q (Stone, IAEA, INDC(NDS)-0833, 2021). A site's number counts its element's sites in the structure's order.", "Our tests had no ²H. Where water or a CH₃, NH₃ or NH₄ group turns, a measured coupling is an average, and can be far smaller.", "The remaining notes are on the crystal's structure and ground state.", "In a crystal of molecules, the gap in r²SCAN+rVV10 was typically 35 to 45% narrower than by G₀W₀ in our tests."], "caution": "Some of these results are doubtful; see the notes after them.", "values": {"sites": {"C1": {"Vzz_1e21_V_per_m2": 4.2, "asymmetry": 0.81}, "C2": {"Vzz_1e21_V_per_m2": 0.86, "asymmetry": 0.51}, "C3": {"Vzz_1e21_V_per_m2": -0.71, "asymmetry": 0.99}, "C4": {"Vzz_1e21_V_per_m2": -0.62, "asymmetry": 0.75}, "C5": {"Vzz_1e21_V_per_m2": 0.7, "asymmetry": 0.92}, "C6": {"Vzz_1e21_V_per_m2": 4.95, "asymmetry": 0.11}, "H1": {"Vzz_1e21_V_per_m2": 2.41, "asymmetry": 0.14, "isotope": "2H", "quadrupole_coupling_size_MHz": 0.166, "highest_NQR_line_MHz": 0.13}, "H2": {"Vzz_1e21_V_per_m2": 2.71, "asymmetry": 0.03, "isotope": "2H", "quadrupole_coupling_size_MHz": 0.187, "highest_NQR_line_MHz": 0.142}, "H3": {"Vzz_1e21_V_per_m2": 2.78, "asymmetry": 0.03, "isotope": "2H", "quadrupole_coupling_size_MHz": 0.192, "highest_NQR_line_MHz": 0.146}, "H4": {"Vzz_1e21_V_per_m2": 2.7, "asymmetry": 0.02, "isotope": "2H", "quadrupole_coupling_size_MHz": 0.187, "highest_NQR_line_MHz": 0.141}, "H5": {"Vzz_1e21_V_per_m2": 2.7, "asymmetry": 0.04, "isotope": "2H", "quadrupole_coupling_size_MHz": 0.187, "highest_NQR_line_MHz": 0.142}, "H6": {"Vzz_1e21_V_per_m2": 2.71, "asymmetry": 0.03, "isotope": "2H", "quadrupole_coupling_size_MHz": 0.187, "highest_NQR_line_MHz": 0.142}, "H7": {"Vzz_1e21_V_per_m2": 2.7, "asymmetry": 0.03, "isotope": "2H", "quadrupole_coupling_size_MHz": 0.187, "highest_NQR_line_MHz": 0.141}, "H8": {"Vzz_1e21_V_per_m2": 2.71, "asymmetry": 0.04, "isotope": "2H", "quadrupole_coupling_size_MHz": 0.187, "highest_NQR_line_MHz": 0.142}, "H9": {"Vzz_1e21_V_per_m2": 2.71, "asymmetry": 0.02, "isotope": "2H", "quadrupole_coupling_size_MHz": 0.187, "highest_NQR_line_MHz": 0.141}, "H10": {"Vzz_1e21_V_per_m2": 2.68, "asymmetry": 0.03, "isotope": "2H", "quadrupole_coupling_size_MHz": 0.185, "highest_NQR_line_MHz": 0.14}, "H11": {"Vzz_1e21_V_per_m2": 2.78, "asymmetry": 0.04, "isotope": "2H", "quadrupole_coupling_size_MHz": 0.192, "highest_NQR_line_MHz": 0.146}, "O1": {"Vzz_1e21_V_per_m2": -13.5, "asymmetry": 0.25, "isotope": "17O", "quadrupole_coupling_size_MHz": 8.37, "highest_NQR_line_MHz": 2.48}, "O2": {"Vzz_1e21_V_per_m2": 12.4, "asymmetry": 0.16, "isotope": "17O", "quadrupole_coupling_size_MHz": 7.7, "highest_NQR_line_MHz": 2.3}, "Br": {"Vzz_1e21_V_per_m2": 67.5, "asymmetry": 0.01, "Vzz_axis": "towards a neighbouring C", "isotope": "79Br", "quadrupole_coupling_size_MHz": 504, "highest_NQR_line_MHz": 252}}}, "structure": {"cell": {"a": 10.207, "b": 5.185, "c": 14.928, "beta": 112.65}, "sites": [["C", "4e", 0.0913, 0.099, 0.1332], ["C", "4e", 0.1628, 0.177, 0.2377], ["C", "4e", 0.2153, 0.5516, 0.8059], ["C", "4e", 0.2641, 0.0203, 0.4127], ["C", "4e", 0.3155, 0.72, 0.9758], ["C", "4e", 0.3649, 0.6577, 0.0822], ["H", "4e", 0.0153, 0.2251, 0.0029], ["H", "4e", 0.0857, 0.2094, 0.7559], ["H", "4e", 0.131, 0.6958, 0.7884], ["H", "4e", 0.1766, 0.1103, 0.4264], ["H", "4e", 0.2488, 0.189, 0.7441], ["H", "4e", 0.2296, 0.6377, 0.4562], ["H", "4e", 0.3018, 0.6461, 0.7923], ["H", "4e", 0.2795, 0.5932, 0.1035], ["H", "4e", 0.3496, 0.1637, 0.4319], ["H", "4e", 0.4019, 0.6904, 0.4606], ["H", "4e", 0.452, 0.5202, 0.1067], ["O", "4e", 0.0587, 0.6258, 0.6081], ["O", "4e", 0.0638, 0.2082, 0.5713], ["Br", "4e", 0.4413, 0.5293, 0.6605]], "relaxed_in": "r²SCAN+rVV10", "starting_structure": "a measured one from the Crystallography Open Database"}, "ground_state": {"method": "r²SCAN+rVV10", "program": "dft", "energy_above_hull_meV_per_atom": 99, "magnetic_order": "none"}, "notes_on_the_results": {"notes": ["Among the atoms of Br, Vzz lies along 2 different directions.", "By Löwdin's projections, Br's p orbital along the axis of Vzz holds 1.26 electrons, and the two across it 1.96 each on average. These counts move charge from anions to cations, so they compare only between sites with like neighbours, and to about 0.03 electron. In our tests such counts followed large changes of a gradient, but not always those of about 10%.", "Where the asymmetry is near 1, Vzz's sign and axis say little.", "The remaining notes are on the crystal's structure and ground state.", "Its volume ends 7% smaller than in the measured structure from which it began. The calculation leaves out thermal and zero-point expansion."]}, "run_times": {"this_property": ["r²SCAN+rVV10 single point with electric field gradients (80 atoms, 60 k-points): 38 s on 16 vCPUs (Intel Xeon).", "r²SCAN+rVV10 single point (80 atoms, 60 k-points): 70 s on 16 vCPUs (Intel Xeon).", "Together these used 29 vCPU-minutes."]}}